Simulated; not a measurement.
{"formula": "SrAg3F6", "space_group": "Cmmm", "property": "band gap and magnetic moments under pressure", "method": {"name": "r²SCAN, from cells of slightly less and more volume with the shape and atoms relaxed, at 0 K", "program": "dft", "known_error": "In our tests of r²SCAN on nine mostly stiff crystals without moments, the gap's dE/d ln V was on average 1.0 eV from the measured one and its dE/dP 7 meV per GPa, though a soft crystal's error per GPa can be many times that, and those tests say nothing of a magnet's slopes."}, "notes": ["The remaining notes are on the crystal's structure and ground state.", "r²SCAN can choose the wrong magnetic order, or give one to a crystal that really has none."], "caution": "Some of these results are doubtful; see the notes after them.", "structure": {"cell": {"a": 7.473, "b": 11.511, "c": 3.917}, "sites": [["Ag", "2a", 0, 0, 0], ["Ag", "4f", 0.25, 0.25, 0.5], ["Sr", "2b", 0.5, 0, 0], ["F", "4j", 0, 0.3724, 0.5], ["F", "8p", 0.2093, 0.1212, 0]], "relaxed_in": "r²SCAN", "starting_structure": "a calculated one from the Alexandria database"}, "values": {"gap_slope_with_pressure_meV_per_GPa": -24.0, "gap_slope_with_log_volume_eV": 1.42, "least_direct_gap_slope_with_log_volume_eV": 1.15, "log_moment_slope_with_log_volume": 0.96, "hydrostatic_bulk_modulus_GPa": 59.0}, "ground_state": {"method": "r²SCAN", "program": "dft", "energy_above_hull_meV_per_atom": 57, "band_gap_eV": 0.39, "magnetic_order": "antiferromagnetic"}, "notes_on_the_results": {"notes": ["With 1% less and more volume (steps of 0.01 in ln V), and the shape and atoms relaxed, in the same magnetic order, the pressure changes by +0.61 and −0.57 GPa, which is a bulk modulus of 59.0 GPa. Each 1% of volume changes a by 0.29%, b by 0.24% and c by 0.47%.", "The r²SCAN gap changes by −14 meV when squeezed and by +15 meV when stretched, so dE/d ln V is 1.42 eV and dE/dP is −24.0 meV per GPa.", "The least direct gap changes by −11 meV when squeezed and by +12 meV when stretched, so its dE/d ln V is 1.15 eV and its dE/dP is −19.5 meV per GPa.", "The integral of the spin density's size, which is 0.10 μB per atom, changes by −0.96% when squeezed and by +0.95% when stretched, so d ln m/d ln V is 0.96.", "In this method a strain lowers the structure's energy, so it is mechanically unstable, and these results are for it with its symmetry kept.", "The remaining notes are on the crystal's structure and ground state.", "Without a U, the gap in r²SCAN of a compound with moments on an open d shell can be several times too narrow."]}, "run_times": {"this_property": ["r²SCAN relaxation in a fixed cell, 6 runs (20 atoms, 128 k-points, spin-polarised): from 16 s (2 steps) to 97 s (5 steps) on 16 vCPUs, summing to 4.5 min.", "r²SCAN single point with band energies, 3 runs (20 atoms, 128 k-points, bands at 38 k-points, spin-polarised): 17 to 57 s each on 16 vCPUs, summing to 93 s.", "Together these used 98 vCPU-minutes."]}}